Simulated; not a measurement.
{"formula": "CsHgF5", "space_group": "Imma", "property": "Bader charges", "method": {"name": "r²SCAN, with Bader's analysis of the density", "program": "our DFT code", "known_error": "In our tests on over 100 crystals, our DFT code's and VASP's mean charges of an element differed by 0.01 e in the median, and by about 0.3 e at most, in perchlorates, where our DFT code's match a calculation with all the electrons."}, "notes": ["Sites are numbered by element in the order of the structure's list, and are given only where an element's atoms differ by 0.05 e or more.", "A Bader charge is not an oxidation state: in a salt it's usually smaller, and in an alloy it also counts how the atoms share the space.", "Our own script averages the atoms' charges, and gives any maximum of the density on a bond between two like atoms of a non-metal or metalloid to those atoms.", "Electrons between the atoms, as in an electride, count as an atom's unless the density has a maximum there.", "The values leave out spin–orbit coupling.", "The remaining notes are on the crystal's structure and ground state.", "Without a U, r²SCAN can turn an insulating oxide or halide with moments into a metal.", "r²SCAN can give a metal moments that are too large, or that the real one lacks, and can choose the wrong order."], "caution": "The crystal's structure or ground state is in some doubt; see the notes after the results.", "values": {"mean_charges_e": {"Cs": 0.96, "Hg": 1.91, "F": -0.57}, "charges_of_unlike_sites_e": {"F1": -0.75, "F2": -0.54, "F3": -0.53}, "mean_basin_volumes_Å3": {"Cs": 35.8, "Hg": 14.2, "F": 16.8}}, "structure": {"cell": {"a": 7.975, "b": 9.08, "c": 8.011}, "sites": [["Cs", "4e", 0, 0.25, 0.4535], ["Hg", "4a", 0, 0, 0], ["F", "4e", 0, 0.25, 0.0834], ["F", "8f", 0.2441, 0, 0], ["F", "8h", 0, 0.0481, 0.7636]], "relaxed_in": "r²SCAN", "starting_structure": "a calculated one from the Alexandria database"}, "ground_state": {"method": "r²SCAN", "program": "our DFT code", "energy_above_hull_meV_per_atom": 8, "magnetic_order": "ferromagnetic", "kind_of_order_is_decided_in_this_method": false}, "notes_on_the_results": {"notes": ["The basins leave out 8% of the cell, where the density is under 0.001 electrons per bohr³.", "The remaining notes are on the crystal's structure and ground state.", "The magnetic order is undecided, since the lowest states are too close to rank with confidence."]}, "run_times": {"this_property": ["Our DFT code, r²SCAN single point with Bader charges (14 atoms, 288 k-points, spin-polarised): 46 s on 16 vCPUs (Intel Xeon)."]}}